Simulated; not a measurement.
{"formula": "K2SrPaSe4", "space_group": "P2/m", "property": "electric field gradients and quadrupole couplings", "method": {"name": "r²SCAN+rVV10", "program": "dft", "known_error": "In our tests on 74 crystals, none a known magnet or with a U, 83 quadrupole couplings lay typically 10% from the measured ones, but small ones can be far off, and in four salts with nearly degenerate d orbitals Fe's Mössbauer splittings were mostly 1.6 to 3 times too large."}, "notes": ["The gradients are for atoms at rest. Vzz is the tensor's principal value of largest size. A coupling is the size of eQVzz/h, for the isotope's tabulated quadrupole moment Q (Stone, IAEA, INDC(NDS)-0833, 2021). A site's number counts its element's sites in the structure's order.", "Spin–orbit coupling is left out, which can move the gradients at and beside Pa. In our tests it moved some heavy elements' by next to nothing, and Bi's in Bi₂Se₃ by over half.", "The gradients are those of the magnetic state, whose order, uneven filling of the orbitals or slight distortion can give a site a gradient or an asymmetry that the structure's symmetry forbids. Where it makes a site's atoms differ, the largest is given. An NQR line leaves out the hyperfine field of that order, which would split it.", "The remaining notes are on the crystal's structure and ground state.", "Few compounds of Pa have been made, so a missing competing phase is likelier than usual.", "A partly filled 5f shell has several states in r²SCAN, and a calculation can end in one that is up to 0.1 eV per atom above the lowest, with another gap and another ranking of the magnetic orders.", "r²SCAN puts the filled 5f levels of protactinium too high and the empty ones too low, so the real gap may be much wider than r²SCAN's.", "With spin–orbit coupling a gap in r²SCAN+rVV10 is usually too narrow, so it needn't be nearer the real one than the gap without.", "r²SCAN+rVV10 can choose the wrong magnetic order, or give one to a crystal that really has none."], "caution": "Some of these results are doubtful; see the notes after them.", "values": {"sites": {"K1": {"Vzz_1e21_V_per_m2": -0.76, "asymmetry": 0.8, "Vzz_axis": "at 47° to its shortest bond (to Se)", "isotope": "39K", "quadrupole_coupling_size_MHz": 1.11, "highest_NQR_line_MHz": 0.612}, "K2": {"Vzz_1e21_V_per_m2": -1.31, "asymmetry": 0.6, "Vzz_axis": "at 47° to its shortest bond (to Se)", "isotope": "39K", "quadrupole_coupling_size_MHz": 1.92, "highest_NQR_line_MHz": 1.01}, "Sr": {"Vzz_1e21_V_per_m2": 2.93, "asymmetry": 0.48, "isotope": "87Sr", "quadrupole_coupling_size_MHz": 21.6, "highest_NQR_line_MHz": 3.54}, "Pa": {"Vzz_1e21_V_per_m2": null}, "Se1": {"Vzz_1e21_V_per_m2": -2.01, "asymmetry": 0.48}, "Se2": {"Vzz_1e21_V_per_m2": -4.4, "asymmetry": 0.19}}}, "structure": {"cell": {"a": 7.577, "b": 4.361, "c": 7.93, "beta": 108.33}, "sites": [["K", "1a", 0, 0, 0], ["K", "1e", 0.5, 0.5, 0], ["Sr", "1f", 0, 0.5, 0.5], ["Pa", "1g", 0.5, 0, 0.5], ["Se", "2m", 0.2616, 0, 0.7143], ["Se", "2n", 0.28, 0.5, 0.2888]], "relaxed_in": "r²SCAN+rVV10", "starting_structure": "a calculated one from the Alexandria database"}, "ground_state": {"method": "r²SCAN+rVV10", "program": "dft", "energy_above_hull_meV_per_atom": 9, "magnetic_order": "antiferromagnetic"}, "notes_on_the_results": {"notes": ["In 10²¹ V/m², Vzz comes out as −17.3 (asymmetry 0.83) at Pa. That isn't given as a value, since the f shell may be partly filled, and this calculation can't be relied on for which of its orbitals are filled.", "Where the asymmetry is near 1, Vzz's sign and axis say little.", "The remaining notes are on the crystal's structure and ground state.", "The ground state's moments on protactinium are the spins alone, without the orbital moments that spin–orbit coupling brings. The real moments on protactinium, and their order, may be quite different, or they may vanish."]}, "run_times": {"this_property": ["r²SCAN+rVV10 single point with electric field gradients (16 atoms, 72 k-points, spin-polarised): 69 s on 16 vCPUs (Intel Xeon)."]}}